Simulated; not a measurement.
{"formula": "CsCuZrS3", "space_group": "Cmcm", "property": "relaxed structure and ground state", "method": {"name": "r²SCAN0", "program": "dft", "in_general": "The crystal is relaxed with density functional theory in a plane-wave PAW code, using r²SCAN0, a hybrid of r²SCAN with a quarter of exact exchange, with spin. DFT starts from a learned potential's guess (PET-MAD or PET-OMat) where that lies near the starting structure, and from the starting structure too where the guess goes far. A few collinear magnetic orders are tried wherever a moment survives, and the relaxation keeps the starting symmetry unless such an order lowers it. All this is at 0 K, for perfectly ordered crystals, without zero-point energy, spin–orbit coupling, a Hubbard U or long-range dispersion forces. Here r²SCAN relaxes each crystal first and searches its magnetic orders. r²SCAN0 then relaxes it again on a coarser k-mesh, and its energy is corrected to the usual mesh by the change that r²SCAN shows between the two. In HSE06, where we tested it, that leaves an error of about 2 meV per atom in an insulator, and up to 20 in a metal. Where both functionals give a crystal no moments and a gap of over 0.15 eV, and r²SCAN shows that the coarser mesh displaces its structure, that is corrected in the same way.", "caveats": ["r²SCAN0 is meant for wide gaps. In our tests, those that it put under 5 eV were 0.8 eV too wide on average."]}, "structure": {"cell": {"a": 3.783, "b": 15.459, "c": 9.846}, "sites": [["Cs", "4c", 0, 0.2583, 0.25], ["Cu", "4c", 0, 0.5349, 0.25], ["Zr", "4a", 0, 0, 0], ["S", "4c", 0, 0.9463, 0.25], ["S", "8f", 0, 0.3902, 0.5495]], "relaxed_in": "r²SCAN0", "starting_structure": "a calculated one from the Alexandria database", "before_relaxation": {"space_group": "Cmcm", "cell": {"a": 3.808, "b": 15.649, "c": 9.885}, "sites": [["Cs", "4c", 0, 0.2571, 0.25], ["Cu", "4c", 0, 0.532, 0.25], ["Zr", "4a", 0, 0, 0], ["S", "4c", 0, 0.9441, 0.25], ["S", "8f", 0, 0.3905, 0.5526]]}}, "values": {"volume_Å3_per_atom": 23.99, "density_g_per_cm3": 4.43, "formation_energy_eV_per_atom": -1.593, "band_gap_eV": 2.43, "least_direct_gap_eV": 2.43, "magnetic_order": "none"}, "notes_on_the_results": {"notes": ["Relaxed CsCuZrS₃: space group Cmcm, 12 atoms in the primitive cell, 23.99 Å³ per atom, 4.43 g/cm³", "Neighbours: Cs has 8 S (2 at 3.47, 4 at 3.57 and 2 at 3.59 Å). Cu has 4 S (2 at 2.29 and 2 at 2.34 Å) and 4 Zr at 3.15 Å [CuS₄ tetrahedron, angles 107 to 119°]. Zr has 6 S (4 at 2.59 and 2 at 2.60 Å) and 4 Cu at 3.15 Å [ZrS₆ octahedron, angles 86 to 94°]. S1 has 2 Cu at 2.34 Å (108° apart), 2 Zr at 2.60 Å and 2 Cs at 3.47 Å. S2 has 1 Cu at 2.29 Å, 2 Zr at 2.59 Å and 3 Cs (2 at 3.57 and 1 at 3.59 Å). The shortest Cs–Cs distance is 3.78 Å, Cu–Cu 3.78 Å, Zr–Zr 3.78 Å and Cs–Cu 3.94 Å.", "Formation energy: −1.593 eV per atom, from bcc Cs (space group Im-3m), fcc Cu (space group Fm-3m), ω-Zr (space group P6/mmm; r²SCAN0 puts this form 18 meV per atom lower than hcp Zr) and orthorhombic S₈ (space group Fddd).", "Magnetism: no moments. No lower state with moments came from a search in r²SCAN, or from a start with high spins in r²SCAN0.", "r²SCAN had relaxed the crystal to 24.13 Å³ per atom.", "Band gap (r²SCAN0): 2.43 eV, direct, at Γ. On this structure r²SCAN's gap is 0.90 eV, and direct. r²SCAN0 is meant for wide gaps. In our tests, those that it put under 5 eV were 0.8 eV too wide on average."]}, "run_times": {"this_calculation": ["The learned potential PET-MAD, first guess at the structure, which DFT may not use (12 atoms): 10 s on 4 vCPUs (Intel Xeon).", "r²SCAN single point, 5 runs (12 atoms): from 6 s (48 k-points) to 21 s (160 k-points) on 4 vCPUs, summing to 71 s.", "r²SCAN relaxation (12 atoms, 81 k-points, 4 steps): 9 s on 16 vCPUs (AMD EPYC).", "r²SCAN0 single point, 3 runs (12 atoms): from 39 s (81 k-points) to 69 s (48 k-points, spin-polarised) on 16 vCPUs (AMD EPYC), summing to 2.8 min.", "r²SCAN0 single point, 2 runs (12 atoms, 48 k-points): 94 s and 3.2 min (spin-polarised) on 16 vCPUs.", "PBEsol+U single point (12 atoms, 10 k-points, spin-polarised): 12 s on 4 vCPUs (Intel Xeon Platinum 8488C).", "r²SCAN0 relaxation (12 atoms, 48 k-points, 4 steps): 65 s on 16 vCPUs (AMD EPYC).", "r²SCAN single point with band energies (12 atoms, 80 k-points, bands at 99 k-points): 8 s on 16 vCPUs (AMD EPYC).", "r²SCAN single point with band energies (12 atoms, 80 k-points, bands at 8 k-points): 8 s on 4 vCPUs (AMD EPYC).", "r²SCAN0 single point with band energies (12 atoms, 81 k-points, bands at 2 k-points): 46 s on 16 vCPUs (AMD EPYC).", "Together these used 2.7 vCPU-hours."]}}